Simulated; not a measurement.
{"formula": "Lu3HgN", "space_group": "Pm-3m", "property": "relaxed structure and formation energy", "method": {"name": "r²SCAN", "program": "our DFT code", "known_error": "On compounds other than oxides and halides in our tests, it missed measured formation enthalpies by 0.06 eV per atom and volumes by 1.6% on average. Its competing phases and elements may have used any of our builds. Put on one zero, their energies agreed within 0.13 meV per atom in nine of ten, but about one magnetic run in fifty ended in another state."}, "notes": ["A learned potential took the relaxation's first steps, and DFT finished it. No distortion of lower symmetry was looked for, except any that an order of spins or orbitals brings, so the crystal may be unstable against one.", "The values with spin–orbit coupling rest on a further run, with no atom moved. All the others leave it out. In our tests on six compounds, our DFT code and VASP differed by 0.01 eV per atom on average in the coupling's effect on the formation energy.", "The hull is built from a list of measured and predicted phases of these elements, in the same method. Most of those were relaxed by a learned potential and then loosely by DFT, which in a few left the potential's cell as it was."], "caution": "Some of these results are doubtful; see the notes after them.", "structure": {"cell": {"a": 4.638}, "sites": [["Lu", "3c", 0, 0.5, 0.5], ["Hg", "1a", 0, 0, 0], ["N", "1b", 0.5, 0.5, 0.5]], "relaxed_in": "r²SCAN", "before_relaxation": {"source": "a calculated one from the Alexandria database", "space_group": "Pm-3m", "cell": {"a": 4.669}, "sites": [["Lu", "3c", 0, 0.5, 0.5], ["Hg", "1a", 0, 0, 0], ["N", "1b", 0.5, 0.5, 0.5]]}}, "values": {"formation_energy_eV_per_atom": -1.102, "energy_above_hull_meV_per_atom": 16, "cohesive_energy_eV_per_atom": 4.75, "band_gap_eV": 0.0, "states_at_fermi_level_per_eV_per_atom": 0.09, "unenhanced_sommerfeld_coefficient_mJ_per_K2_per_mol_of_atoms": 0.21, "density_g_per_cm3": 12.31, "volume_Å3_per_atom": 19.95, "magnetic_order": "none", "formation_energy_with_spin_orbit_eV_per_atom": -1.137, "band_gap_with_spin_orbit_eV": 0.0, "states_at_fermi_level_with_spin_orbit_per_eV_per_atom": 0.11, "dimensions_of_bonding": 3, "is_polar": false, "nearest_neighbours_Å": {"Lu–N": 2.32, "Lu–Hg": 3.28}, "neighbours": {"Lu": "2 N at 2.32 Å (180° apart), 8 Lu at 3.28 Å and 4 Hg at 3.28 Å", "Hg": "12 Lu at 3.28 Å [cuboctahedron]", "N": "6 Lu at 2.32 Å [NLu₆ octahedron]"}, "lowest_mixture_of_other_formulas": [{"formula": "Lu2Hg", "space_group": "Pnma", "share_of_atoms": 0.6, "formation_energy_eV_per_atom": -0.416, "structure_is_by_analogy": true}, {"formula": "LuN", "space_group": "Fm-3m", "share_of_atoms": 0.4, "formation_energy_eV_per_atom": -2.068, "structure_is_from": "the Materials Project"}], "energy_above_that_mixture_meV_per_atom": -25}, "notes_on_the_results": {"notes": ["The states at the Fermi level are averaged over about 0.1 eV. Its bands overlap so little that this average may be what gives it most of them, so they and the Sommerfeld coefficient are only rough.", "The formation energy is relative to hcp Lu (ferromagnetic in r²SCAN, unlike the real metal; the moments lower that metal by about 25 meV per Lu atom), solid Hg and N₂ molecules.", "The crystal lies 16 meV per atom above another structure of this formula, one built by analogy with a form of La₃HgN, in space group I4/mcm. That structure has a formation energy of −1.118 eV per atom and 19.9 Å³ per atom, and is listed with 10 atoms in its primitive cell. On its own mesh of k-points, that structure's gap is zero in r²SCAN.", "The relaxed crystal is itself among the listed phases, one from Alexandria.", "No lower state came from starting with parallel spins.", "Any gap is under 0.05 eV, as the valence and conduction bands touch or nearly do.", "With spin–orbit coupling it has no gap, as the valence and conduction bands touch. Without it there is none, as they touch.", "Its bands, in r²SCAN, touch or overlap only slightly, and that functional can close a real gap."]}, "run_times": {"relaxation_and_ground_state": ["The learned potential PET-MAD, first guess at the structure, which DFT may not use (5 atoms): 14 s on 4 vCPUs (AMD EPYC).", "Our DFT code, r²SCAN single point, 5 runs (5 atoms): from 3 s (500 k-points, light settings) to 11 s (864 k-points) on 4 vCPUs, summing to 33 s.", "Our DFT code, r²SCAN relaxation (5 atoms, 500 k-points, 4 steps): 18 s on 4 vCPUs (Intel Xeon).", "Our DFT code, r²SCAN single point with band energies, 3 runs (5 atoms, 500 k-points): from 8 s (bands at 85 k-points) to 9 s (bands at 9 k-points) on 4 vCPUs, summing to 26 s.", "Our DFT code, r²SCAN single point with density of states (5 atoms, 256 k-points, 2,048-point k-mesh for the density of states): 5 s on 4 vCPUs (AMD EPYC 9R45).", "Our DFT code, r²SCAN+SOC single point with density of states (5 atoms, 256 k-points, 2,048-point k-mesh for the density of states): 70 s on 4 vCPUs (Intel Xeon 6975P-C).", "Our DFT code, r²SCAN+SOC single point with band energies (5 atoms, 256 k-points, bands at 10 k-points): 11 s on 4 vCPUs (Intel Xeon 6975P-C).", "Together these used 12 vCPU-minutes."]}}